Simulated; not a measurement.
{"formula": "Ba2Sr6RhIn", "space_group": "Fm-3m", "property": "plasma frequency and Fermi velocity", "method": {"name": "r²SCAN", "program": "The DFT code and BoltzTraP2 26.3.1", "known_error": "In our tests on 28 metals, its plasma frequencies missed the measured ones by 13% in the median and were mostly too high, most of all in the magnets Fe and FeSn, at 1.7 and 2.6 times the measured."}, "notes": ["BoltzTraP2 interpolated the bands from 120 irreducible k-points. The sums over the Fermi surface are at 300 K, without spin–orbit coupling. The plasma frequency is Drude's, unscreened. All electrons are taken to have one mean free path λ, which isn't calculated. Correlations that make electrons heavier are left out.", "These are the figures of the magnetic order that is given, and can change much with that order.", "The remaining notes are on the crystal's structure and ground state.", "r²SCAN can give a metal moments that are too large, or that the real one lacks, and can choose the wrong order."], "values": {"plasma_frequency_eV": 2.11, "rms_fermi_velocity_1e5_m_per_s": 3.35, "resistivity_times_mean_free_path_1e-16_ohm_m2": 40.3, "spin_polarisation_of_current_percent": 37}, "structure": {"cell": {"a": 12.661}, "sites": [["Ba", "8c", 0.25, 0.25, 0.25], ["Sr", "24e", 0.2341, 0, 0], ["Rh", "4a", 0, 0, 0], ["In", "4b", 0.5, 0.5, 0.5]], "relaxed_in": "r²SCAN", "starting_structure": "a calculated one from the Alexandria database"}, "ground_state": {"method": "r²SCAN", "program": "dft", "energy_above_hull_meV_per_atom": 87, "magnetic_order": "ferromagnetic"}, "notes_on_the_results": {"notes": ["The mean plasma frequency is 1.75 eV for the majority spin and 1.18 eV for the minority spin, which add in squares. In these sums the two spins have 0.43 and 0.33 states per eV and atom, with root-mean-square velocities of 3.70 and 2.84 × 10⁵ m/s. With one relaxation time, the current's spin polarisation is 37%, in favour of the majority spin."]}, "run_times": {"this_property": ["r²SCAN single point with band energies, 7 runs (10 atoms, 6×6×6 k-mesh, spin-polarised): from 15 s (bands at 22 k-points) to 69 s (bands at 320 k-points) on 16 vCPUs, summing to 4.2 min.", "BoltzTraP2, band interpolation and Boltzmann transport, 4 runs (10 atoms): from 3 s (15 bands, 16 irreducible k-points) to 4 s (15 bands, 120 irreducible k-points) on 4 vCPUs (AMD EPYC), summing to 14 s.", "Together these used 68 vCPU-minutes."]}}